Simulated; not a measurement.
{"formula": "La2Ir12P7", "space_group": "P-6", "property": "orbital make-up of the electronic states", "method": {"name": "r²SCAN, with Löwdin's projections of the states", "program": "our DFT code", "known_error": "In our tests on 61 crystals, our DFT code and VASP agreed within 0.05 eV on a centre and 1 point on a share nine times in ten, but another choice of orbitals often changes a share by 10 to 60% of itself, and typically moves a centre by 0.1 eV, or by 0.3 for an early metal's d and 0.7 for a metal's p."}, "notes": ["Our DFT code projects the states on free atoms' orbitals, made orthogonal by Löwdin's method, and our own script averages over energy, so counts and shares are approximate.", "A shell's centre is the mean energy of the middle 80% of its filled states, over all its element's atoms, and its marks are the means around their 10% and 90% points. Its count includes its share of the bonds, so a formally empty shell has one too.", "Energies are from the Fermi level, and states are counted down to −12 eV, or −17 for La 5d and P 3p. A shell may have gaps between its marks, so its centre is a mean and needn't be a level. Weight in a distant band can pull a mark far out, and the centre too.", "Densities of states are of both spins, and are converged to about 5%, except beside narrow peaks and in dips. Those at the Fermi level are averaged over about 0.1 eV, so beside a steep edge they take in its tail.", "The rest of the states lies in shells that aren't named, such as most elements' outer s, or in no orbital, as between the atoms. Most metals' empty p shells aren't projected on, so their neighbours' counts and shares take in part of that weight.", "The d shell of La is wide enough to take in part of the neighbours' states, so its weight in the filled states and at the Fermi level can be too high.", "The f shell of La is empty in the free atom, so its count is mixed in from other states, and its weight in the filled states and at the Fermi level depends much on the projection.", "These states are calculated without spin–orbit coupling, which would split Ir 5d."], "structure": {"cell": {"a": 9.682, "c": 3.955}, "sites": [["La", "1a", 0, 0, 0], ["La", "1d", "1/3", "2/3", 0.5], ["Ir", "3j", 0.1147, 0.3964, 0], ["Ir", "3j", 0.4013, 0.2278, 0], ["Ir", "3k", 0.0495, 0.7866, 0.5], ["Ir", "3k", 0.5111, 0.0556, 0.5], ["P", "1e", "2/3", "1/3", 0], ["P", "3j", 0.0731, 0.6182, 0], ["P", "3k", 0.266, 0.0478, 0.5]], "relaxed_in": "r²SCAN", "starting_structure": "a calculated one from the Alexandria database"}, "values": {"filled_shells": {"La 5d": {"electrons_per_atom": 2.4, "centre_eV": -3.99, "lower_mark_eV": null, "upper_mark_eV": -1.2}, "La 4f": {"electrons_per_atom": 0.3, "centre_eV": -2.61, "lower_mark_eV": -6.1, "upper_mark_eV": -0.6}, "Ir 5d": {"electrons_per_atom": 7.9, "centre_eV": -3.72, "lower_mark_eV": -6.8, "upper_mark_eV": -1.4}, "P 3p": {"electrons_per_atom": 3.4, "centre_eV": -6.27, "lower_mark_eV": -8.4, "upper_mark_eV": -2.4}}, "states_at_the_fermi_level_per_eV_per_atom": 0.55, "mean_states_per_eV_per_atom_in_ranges_from_the_fermi_level": {"−1.5 to 0 eV": 0.39, "−0.3 to 0 eV": 0.51, "0 to 0.3 eV": 0.48, "0 to 1.5 eV": 0.46}, "shares_at_the_fermi_level_percent": {"Ir 5d": 70, "P 3p": 13, "La 5d": 6, "La 4f": 1, "the rest": 9}, "states_at_the_fermi_level_per_eV_per_atom_of_its_element": {"La 5d": 0.34, "La 4f": 0.058, "Ir 5d": 0.67, "P 3p": 0.22}}, "ground_state": {"method": "r²SCAN", "program": "our DFT code", "energy_above_hull_meV_per_atom": 78, "magnetic_order": "none"}, "notes_on_the_results": {"notes": ["Part of La 5d lies far down, among the s bands, which pull its lower mark down to −10.2 eV, so that isn't given as a value.", "Within 1.5 eV of the Fermi level the density of states, per eV and atom and averaged over about 0.1 eV, is highest (0.69) at −1.35 eV. Within 1.5 eV of the Fermi level it is lowest (0.18) at −0.70 eV."]}, "run_times": {"this_property": ["Our DFT code, r²SCAN single point with density of states (21 atoms, 225 k-points, 1,088-point k-mesh for the density of states): 2.2 min on 16 vCPUs (Intel Xeon)."]}}